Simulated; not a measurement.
{"formula": "Te", "space_group": "Pnnm", "property": "Bader charges", "method": {"name": "r²SCAN+rVV10, with Bader's analysis of the density", "program": "our DFT code", "known_error": "In our tests on over 100 crystals, our DFT code's and VASP's mean charges of an element differed by 0.01 e in the median, and by about 0.3 e at most, in perchlorates, where our DFT code's match a calculation with all the electrons."}, "notes": ["A Bader charge is not an oxidation state: in a salt it's usually smaller, and in an alloy it also counts how the atoms share the space.", "Our own script averages the atoms' charges, and gives any maximum of the density on a bond between two like atoms of a non-metal or metalloid to those atoms.", "Electrons between the atoms, as in an electride, count as an atom's unless the density has a maximum there.", "The values leave out spin–orbit coupling."], "caution": "The crystal's structure or ground state is in some doubt; see the notes after the results.", "structure": {"cell": {"a": 5.277, "b": 8.11, "c": 3.095}, "sites": [["Te", "4g", 0.1991, 0.1094, 0]], "relaxed_in": "r²SCAN+rVV10", "starting_structure": "a calculated one from the Materials Project"}, "values": {"mean_charges_e": {"Te": 0.0}, "mean_basin_volumes_Å3": {"Te": 33.1}}, "ground_state": {"method": "r²SCAN+rVV10", "program": "our DFT code", "energy_above_hull_meV_per_atom": 107, "magnetic_order": "none"}, "notes_on_the_results": {"notes": ["The remaining notes are on the crystal's structure and ground state.", "The crystal's relaxation began in space group P2_12_12 with 4 atoms in the primitive cell, and ended within 0.03 Å of the higher symmetry of space group Pnnm.", "The crystal lies 107 meV per atom above another structure of this formula, a measured one (COD 9008580) in space group P3_221."]}, "run_times": {"this_property": ["Our DFT code, r²SCAN+rVV10 single point with Bader charges (4 atoms, 1,620 k-points): 12 s on 16 vCPUs (Intel Xeon)."]}}